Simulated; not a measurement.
{"property": "adsorption energy", "adsorbate": "O", "adsorbate_name": "oxygen atom", "adsorbate_formula": "O", "surface": "bare Rh(111)", "series": ["Adsorption of single atoms on bare Rh(111), changing the element", "Adsorption of OHx on bare Rh(111), changing the number of H", "Adsorption of O on the close-packed faces of bare metals, changing the metal"], "definition": "The energy of the slab with one adsorbate, less those of the relaxed clean slab and the free adsorbate, so that a negative one means binding. It has no zero-point, thermal or spin–orbit term.", "method": "Plane-wave PAW DFT, with a dipole correction and Gaussian smearing of 0.2 eV, extrapolated to none. r²SCAN+rVV10 relaxed the slabs at a cutoff of 570 eV with a shifted 2×2 mesh, and their energies are single points with a Γ-centred 3×3 mesh. rev-vdW-DF2, vdW-DF2 and RPBE each relaxed the lowest structure and its references again, with no search of its own (so a looser form may be lower in it) and with the slab scaled to its own lattice, at 510 eV (570 for vdW-DF2). The free adsorbate is in a box, at Γ with 0.01 eV of smearing. The DFT code's cutoffs are the middle of a smooth edge, and its single points have its search for lower electronic states. The slab's runs have no spin, though r²SCAN+rVV10 would lower the clean one's free energy at this smearing by 0.10 eV by making it magnetic, which is probably an artefact.", "slab": "The slab was cut from the bulk crystal, with 4 atomic layers. The lowest 2 are held at the bulk's places. Its cell has 64 Rh, and one adsorbate on one side, which is 1.01 per nm².", "search": "The learned potential PET-MAD with D3 and another learned potential proposed poses from 128 starts and 8 further moves. DFT took a few steps in 2 trials, and went on to relax 2. The search didn't look for reactions with the surface or for sites beneath it, which may lie lower. Starts were put in contact, so a barrier may lie between the gas and a structure here.", "known_errors": "Against 21 measured energies of atoms, CH₃, CO and NO on late transition metals, most at a higher coverage than ours, r²SCAN+rVV10 failed our check. It missed them by 0.55 eV on average (23% of their mean), always binding too strongly, and changes between like cases by 0.14 eV (38%). The other methods' errors in the energies were 20% in rev-vdW-DF2, 8% in vdW-DF2 and 8% in RPBE. For CO and NO alone r²SCAN+rVV10's error was 51%, and it put CO on another site on 4 of 5 metals where it is measured on top. Against the RPA on its own structures, on Cu, Ru, Mo and TiN, r²SCAN+rVV10 bound molecules more strongly by 0.42 eV on average (44%, in 38 cases), and atoms and radicals by 0.45 eV (12%, in 17). rev-vdW-DF2 did so by 21% and 13%. In 70 random cases, two searches that were at least as thorough as this one differed by over 0.05 eV in five (by up to 1.2 eV, or about 50%), and in a sixth only one of them found a minimum with the molecule whole. So a lower structure is missed in a few per cent or more. In 25 cases, 1.3 to 2 times the area moved the energy by 0.02 eV on average (1%), and 0.19 at most. On ten metallic faces two more held layers moved CO's and O's energies by 0.06 eV on average (2%), and by 0.13 at most.", "adsorption_energy_eV": {"r²SCAN+rVV10": -5.07, "rev-vdW-DF2": -5.26, "vdW-DF2": -4.76, "RPBE": -4.64}, "the_same_from_half_of_O2_eV": {"r²SCAN+rVV10": -2.24, "rev-vdW-DF2": -2.17, "vdW-DF2": -2.06, "RPBE": -1.74}, "in_r²SCAN+rVV10": {"geometry": {"about": "A bond here is a distance within 0.4 Å of the sum of two covalent radii, or 0.3 Å with H.", "binding": "It is bonded to 3 Rh of the surface, in a hollow with no atom of the next layer beneath it.", "bonds_to_the_surface": {"adsorbate O to surface Rh": {"ang": [1.97, 1.98, 1.98], "bond_index_ICOBI": [0.48, 0.47, 0.47]}}, "height_of_its_lowest_O_over_the_outermost_Rh_ang": 1.27, "largest_move_in_the_slab_but_for_H_ang": {"Rh": 0.1}, "shortest_distance_to_its_periodic_images_ang": 10.71}, "parts_of_the_energy_eV": {"straining_the_slab": 0.17, "joining_the_two_in_those_shapes": -5.24}, "rVV10's_term_within_the_whole_eV": -0.11, "bader_charges_e": {"net_on_the_adsorbate's_atoms": -0.79, "at_its_closest_bonds_before_and_after": {"surface Rh": [-0.06, 0.21]}}, "work_function_clean_and_covered_eV": [5.23, 5.36], "d_band_centre_of_the_clean_site_from_the_fermi_level_eV": {"Rh": -1.91}, "moments_muB": {"free_adsorbate": 2.0, "clean_slab": 0.0, "slab_with_the_adsorbate": 0.0, "of_which_on_the_adsorbate_by_hirshfeld": 0.0}, "vibrations": {"about": "Harmonic and unscaled. The slab is fixed but for atoms bonded to the adsorbate (unless 6.5 or more times as heavy as their partner), so some modes are partly the slab's. The zero-point change is with all of it fixed. The adsorbed list has only modes with over 12% of their kinetic energy on the adsorbate. Modes against the surface are rough, and those under 100 cm⁻¹ aren't listed.", "adsorbed_per_cm": [529], "change_of_zero_point_energy_on_adsorption_eV": 0.08}, "other_relaxed_structures": [{"binding": "It is bonded to 3 Rh of the surface, in a hollow with an atom of the next layer beneath it.", "closest_bonds": ["adsorbate O to surface Rh, 1.97 Å", "adsorbate O to surface Rh, 1.97 Å"], "energy_from_the_same_zero_eV": -4.97}], "structure": {"about": "In Å, from the slab's nearest atom, with z along the outward normal.", "cell_ang": [[10.714, 0.0, 0.0], [-5.357, 9.279, 0.0], [0.0, 0.0, 23.0]], "adsorbate": ["O 1.36 -0.78 1.19"], "nearest_atoms_of_the_slab": ["Rh 0.00 0.00 0.00", "Rh 1.38 -2.36 -0.01", "Rh 2.74 -0.01 -0.01", "Rh 1.37 2.35 -0.10", "Rh -1.36 -2.36 -0.10", "Rh 4.10 -2.37 -0.10", "Rh 1.37 0.75 -2.26", "Rh 0.04 -1.56 -2.26", "Rh 2.71 -1.57 -2.26", "Rh -2.64 -0.02 -0.10"]}}, "as_the_other_functionals_relaxed_it": {"rev-vdW-DF2": {"lattice_longer_by_percent": 0.6, "bond_from_its_O_to_Rh_ang": 1.98}, "vdW-DF2": {"lattice_longer_by_percent": 4.3, "bond_from_its_O_to_Rh_ang": 2.02}, "RPBE": {"lattice_longer_by_percent": 1.7, "bond_from_its_O_to_Rh_ang": 2.0}}, "orbital_levels_from_the_vacuum_eV": {"about": "An empty level within 1.2 eV of the vacuum is left out.", "r²SCAN+rVV10": {"free_adsorbate": {"highest_filled": -7.89, "lowest_empty": -5.43}}}, "runs_below": "They are those on the slab with its adsorbate, and any that ran out of memory. The references' had like inputs, and are left out with their warnings. The first steps were stopped after six on purpose, which the DFT code can call a failure.", "run_times": ["relaxations with a learned potential, and not DFT (65 atoms): 4 s on one shared H100.", "search for poses with the learned potential PET-MAD-S 1.6.0 and D3 (65 atoms): 394 s on 16 vCPUs (AMD EPYC).", "r²SCAN+rVV10 first steps from several poses in the DFT code (65 atoms): 252 s on 8 vCPUs (AMD EPYC).", "r²SCAN+rVV10 forces at displaced structures, for vibrations, in the DFT code (65 atoms): 1,597 s on 8 vCPUs (AMD EPYC).", "r²SCAN+rVV10 single point, 2 runs (65 atoms): 384 to 708 s each on 8 vCPUs (AMD EPYC).", "rev-vdW-DF2 relaxation (65 atoms): 129 s on 8 vCPUs (AMD EPYC).", "rev-vdW-DF2 single point (65 atoms): 92 s on 8 vCPUs (AMD EPYC).", "vdW-DF2 relaxation (65 atoms): 120 s on 8 vCPUs (AMD EPYC).", "vdW-DF2 single point (65 atoms): 95 s on 8 vCPUs (AMD EPYC).", "RPBE relaxation (65 atoms): 99 s on 8 vCPUs (AMD EPYC).", "RPBE single point (65 atoms): 88 s on 8 vCPUs (AMD EPYC)."]}